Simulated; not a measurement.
{"formula": "Sc5Rh", "space_group": "C2/m", "property": "orbital make-up of the electronic states", "method": {"name": "r²SCAN, with Löwdin's projections of the states", "program": "our DFT code", "known_error": "In our tests on 61 crystals, our DFT code and VASP agreed within 0.05 eV on a centre and 1 point on a share nine times in ten, but another choice of orbitals often changes a share by 10 to 60% of itself, and typically moves a centre by 0.1 eV, or by 0.3 for an early metal's d and 0.7 for a metal's p."}, "notes": ["Our DFT code projects the states on free atoms' orbitals, made orthogonal by Löwdin's method, and our own script averages over energy, so counts and shares are approximate.", "A shell's centre is the mean energy of the middle 80% of its filled states, over all its element's atoms, and its marks are the means around their 10% and 90% points. Its count includes its share of the bonds, so a formally empty shell has one too.", "Energies are from the Fermi level, and states are counted down to −12 eV, or −17 for Sc 3d. A shell may have gaps between its marks, so its centre is a mean and needn't be a level. Weight in a distant band can pull a mark far out, and the centre too.", "Densities of states are of both spins, and are converged to about 5%, except beside narrow peaks and in dips. Those at the Fermi level are averaged over about 0.1 eV, so beside a steep edge they take in its tail.", "The rest of the states lies in shells that aren't named, such as most elements' outer s, or in no orbital, as between the atoms. Most metals' empty p shells aren't projected on, so their neighbours' counts and shares take in part of that weight.", "The d shell of Sc is wide enough to take in part of the neighbours' states, so its weight in the filled states and at the Fermi level can be too high."], "caution": "The crystal's structure or ground state is in some doubt; see the notes after the results.", "structure": {"cell": {"a": 11.108, "b": 3.377, "c": 7.592, "beta": 111.1}, "sites": [["Sc", "2a", 0, 0, 0], ["Sc", "4i", 0.3304, 0, 0.2005], ["Sc", "4i", 0.3649, 0, 0.629], ["Rh", "2c", 0, 0, 0.5]], "relaxed_in": "r²SCAN", "starting_structure": "a calculated one from the Alexandria database"}, "values": {"filled_shells": {"Sc 3d": {"electrons_per_atom": 1.8, "centre_eV": -1.22, "lower_mark_eV": -3.1, "upper_mark_eV": -0.2}, "Rh 4d": {"electrons_per_atom": 8.4, "centre_eV": -2.94, "lower_mark_eV": -3.6, "upper_mark_eV": -1.9}}, "states_at_the_fermi_level_per_eV_per_atom": 0.76, "mean_states_per_eV_per_atom_in_ranges_from_the_fermi_level": {"−1.5 to 0 eV": 0.93, "−0.3 to 0 eV": 0.86, "0 to 0.3 eV": 1.02, "0 to 1.5 eV": 1.35}, "shares_at_the_fermi_level_percent": {"Sc 3d": 81, "Rh 4d": 4, "the rest": 14}, "states_at_the_fermi_level_per_eV_per_atom_of_its_element": {"Sc 3d": 0.74, "Rh 4d": 0.2}}, "ground_state": {"method": "r²SCAN", "program": "our DFT code", "energy_above_hull_meV_per_atom": 58, "magnetic_order": "antiferromagnetic"}, "notes_on_the_results": {"notes": ["Within 1.5 eV of the Fermi level the density of states, per eV and atom and averaged over about 0.1 eV, is highest (1.74) at +1.10 eV. Within 1.5 eV of the Fermi level it is lowest (0.61) at the lower end of that range.", "The remaining notes are on the crystal's structure and ground state.", "DFT often gives a metal weak moments that the real one lacks, so this one's may not be real."]}, "run_times": {"this_property": ["Our DFT code, r²SCAN single point with density of states (12 atoms, 11×11×11 k-mesh, 20×20×20 k-mesh for the density of states, spin-polarised): 11 min on 16 vCPUs (AMD EPYC)."]}}